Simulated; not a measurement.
{"formula": "K3Ca2TaO6", "space_group": "C2/m", "property": "refractive index and optical absorption", "method": {"name": "r²SCAN by independent particles, moved to HSE06's gap, without excitons, local fields, phonons or spin–orbit coupling", "program": "dft", "known_error": "In our tests on 54 crystals with direct gaps over 1.2 eV, it missed the refractive index measured below the gap by 3% on average, while Abbe numbers were about a quarter too high, and absorption near the edge was often only half the measured."}, "notes": ["The onsets share the error of HSE06's gap. In our tests on 35 oxides of early transition metals to which it gave over 4 eV, HSE06's gap was always wider than the measured one, mostly an edge of absorption, by 1.0 eV on average.", "Coordinates of k are in the reciprocal axes of the conventional cell.", "The remaining notes are on the crystal's structure and ground state.", "In a wide-gap oxide of Ti, V, Nb, Ta, Mo or W, the gap in r²SCAN is typically 0 to 15% below the measured edge of absorption, by our tests."], "structure": {"cell": {"a": 5.83, "b": 10.084, "c": 6.398, "beta": 107.72}, "sites": [["K", "2a", 0, 0, 0], ["K", "4g", 0, 0.3303, 0], ["Ca", "4h", 0, 0.1665, 0.5], ["Ta", "2d", 0, 0.5, 0.5], ["O", "4i", 0.2728, 0, 0.6847], ["O", "8j", 0.2063, 0.3552, 0.6841]], "relaxed_in": "r²SCAN", "starting_structure": "a calculated one from the Alexandria database"}, "values": {"refractive_index_at_long_wavelengths": 1.81, "electronic_permittivity": 3.28, "refractive_index_at_589_nm": 1.84, "refractive_index_at_589_nm_by_polarisation": {"perpendicular to the ab plane": 1.81, "along b": 1.85, "along a": 1.85}, "birefringence_at_long_wavelengths": 0.037, "birefringence_at_589_nm": 0.039, "abbe_number": 40, "onset_of_direct_absorption_at_1_per_μm_eV": 5.97, "onset_above_band_gap_eV": 0.31, "onset_of_direct_absorption_at_10_per_μm_eV": 6.08, "direct_absorption_at_589_nm_per_μm": 0, "efficiency_of_an_ideal_solar_cell_0.5_μm_thick_by_direct_absorption_percent": 0.0}, "ground_state": {"method": "r²SCAN", "program": "dft", "energy_above_hull_meV_per_atom": 0, "magnetic_order": "none"}, "notes_on_the_results": {"notes": ["Every transition is moved up by 1.10 eV, which makes the least direct gap 5.70 eV, as in HSE06. The band gap in HSE06 is 5.66 eV, and without phonons nothing is absorbed between the two.", "The transition across r²SCAN's least direct gap, at the zone-boundary point k = (0, 1, 0), is forbidden or nearly so: its Kane energy 2|p|²/m is under 0.01 eV. The first transition at that point whose mean Kane energy is 1 eV or more lies 0.27 eV higher.", "The polarisations' onsets lie close together: their spread, from where one reaches 1 per μm to where all do, is 0.04 eV.", "Up to 13 eV, the mean ε₂, smoothed by 0.1 eV, has peaks of 5.7 at 6.9 eV, 2.4 at 8.2 eV and 4.3 at 10.8 eV."]}, "run_times": {"this_property": ["HSE06 single point with band energies (12 atoms, 30 k-points, bands at 6 k-points): 6 s on 16 vCPUs (AMD EPYC).", "r²SCAN single point with independent-particle optics (12 atoms, 100 k-points, 102 bands, k·p interpolation between the k-points): 50 s on 4 vCPUs (Intel Xeon).", "r²SCAN single point with independent-particle optics (12 atoms, 100 k-points, 1 k-point for the optics, 39 empty bands): 17 s on 4 vCPUs (Intel Xeon).", "Together these used 6.1 vCPU-minutes."]}}